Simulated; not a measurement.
{"material": "P3₂21 SiO₂(10-10) on Fm-3m Al(111)", "what": "A dielectric film's permittivity, and the inverse capacitance of its ideal interface, calculated in r²SCAN+rVV10", "check_against_measurements": "The interface capacitance from this method failed its check against measurements, so it is only an ideal, abrupt interface's and shouldn't be taken for a real device's. On six measured capacitors it did worse than guessing, being about 60 m²/F too low for two of amorphous Al₂O₃, for which sapphire stood in, and from 7 too low to 9 too high for the others. The permittivities were far better than guessing, but also missed the bars that were set beforehand: the static one through a few crystals with soft modes, and the electronic one narrowly.", "cell": {"method": "Both lattices are from r²SCAN+rVV10 in VASP, and the electrode is strained to fit the film. This is the pair's smallest fit, whose faces needn't be those that would grow. The learned potential PET-MAD, with D3's dispersion, relaxed 32 placings and chose the endings and how the two lie. r²SCAN+rVV10 in our DFT code then relaxed the stack to 0.01 eV/Å, within any symmetry that it nearly had, and with the electrode's last 3 Å held where that potential left it. The DFT runs have no spin. It wasn't searched for unstable modes, and nothing tests whether the two would react.", "film": {"bulk_lattice_lengths_A": [4.874, 4.874, 5.383], "atoms": 45, "thickness_between_outer_atoms_A": 20.1, "plane_at_the_interface_before_relaxing": "1 O"}, "electrode": {"bulk_lattice_lengths_A": [3.978, 3.978, 3.978], "atoms": 20, "thickness_between_outer_atoms_A": 9.8, "plane_at_the_interface_before_relaxing": "4 Al", "strain_in_the_plane": "+0.1% and −4.3%"}, "shortest_distance_across": "1.73 Å, from the electrode's Al to the film's O"}, "definitions": "The permittivity is along the film's normal. For a film of thickness t, 1/C per area is t/(ε ε₀) plus this one interface's inverse capacitance, and a capacitor's other interface adds its own. t counts from where the film would begin if all its atoms had the density of its middle, and each Å by which that plane is moved into the film adds 11.29/ε m²/F. A negative value only means that the film acts thinner than t. The added oxide thickness is the same quantity in Å of SiO₂. The electrode's imperfect screening is included. A small part of that, the Fermi level's rise within its bands, was worked out from its levels outside the program. Here t counts from 1.13 Å above the electrode's highest atom. Our DFT code's own output counts t from the input's dielectric_boundary, midway between the two sides, and lacks that small part, so it prints another value.", "with_relaxed_ions": {"method": "r²SCAN+rVV10, on 6×5 k-points with 0.15 eV of Gaussian smearing. A charged sheet over the film draws in 3×10¹² electrons per cm², and the values come from a straight line through the potential's change in the film. The ions relax in its field, at 0 K, with the film free along its normal and in shear but clamped in its plane. Constant forces cancel those that the first relaxation left.", "program": "Our DFT code (PAW, 500 eV)", "known_error": "The permittivity was a median of 4% from measurements at room temperature, on 39 crystals, but four of the five measured above 30 came out 18 to 110% too high. The inverse capacitance failed its check, and in trials on about 40 stacks a thicker film, a tighter relaxation or an electrode's finer k-mesh moved it by up to 0.8 m²/F, but for one that then fell into another structure.", "warnings": ["Some of these results are doubtful; see the notes after them."], "errors_from_the_lines_bend_and_any_leak_alone": {"permittivity": 0.08, "inverse_capacitance_m2_per_F": 0.5}, "static_permittivity": 4.6, "inverse_interface_capacitance_m2_per_F": -2.4, "added_oxide_thickness_A": -0.8, "notes_on_the_results": {"warnings": ["The gate stack's results may be inaccurate because the permittivity varies by 1.7% near the middle of the film. Use a thicker film of one material."]}}, "with_frozen_ions": {"method": "r²SCAN+rVV10, on 6×5 k-points with 0.15 eV of Gaussian smearing. A charged sheet over the film draws in 3×10¹² electrons per cm², and the values come from a straight line through the potential's change in the film. The ions are frozen.", "program": "Our DFT code (PAW, 500 eV)", "known_error": "The permittivity was 5% too high on average, against 36 measured crystals. This inverse capacitance wasn't compared with measurements. A k-mesh twice as fine moved it by up to 0.3 m²/F on ten electrodes. VASP repeated it within 0.5 on five of the six stacks that had a value in both codes.", "errors_from_the_lines_bend_and_any_leak_alone": {"permittivity": 0.006, "inverse_capacitance_m2_per_F": 0.1}, "electronic_permittivity": 2.43, "inverse_interface_capacitance_m2_per_F": -1.5, "added_oxide_thickness_A": -0.5}, "bulk_crystal": {"method": "The dielectric response of the film's bulk crystal in r²SCAN+rVV10, along the film's normal, at 0 K and in a fixed cell", "program": "our DFT code", "known_error": "Against measurements, the electronic value was 5% too high on average (41 crystals). The static one was a median of 5% off (43), but up to 60% too high where a mode is soft, and over three times too high in rutile.", "pressure_at_this_lattice_GPa": -0.2, "static_permittivity": 4.51, "electronic_permittivity": 2.43}, "structure": {"about": "As relaxed above. The first 45 atoms are the film's.", "cell_in_the_plane_A": [[4.874, 0.0], [0.0, 5.383]], "symbols": "O Si O O O Si Si O O O Si O O O Si Si O O O Si O O O Si Si O O O Si O O O Si Si O O O Si O O O Si Si O O Al Al Al Al Al Al Al Al Al Al Al Al Al Al Al Al Al Al Al Al", "positions_A": "3.68 5.06 37.57; 4.51 3.99 36.90; 4.14 2.44 36.73; 0.98 4.27 36.05; 2.08 1.26 35.49; 3.57 1.83 35.34; 1.13 5.47 34.96; 4.53 0.70 34.69; 3.54 3.11 34.33; 1.68 4.84 33.58; 2.66 3.65 33.09; 1.77 2.41 32.53; 3.62 4.23 31.94; 4.62 1.22 31.35; 1.22 1.82 31.13; 3.66 0.03 30.83; 2.18 0.63 30.60; 1.20 3.02 30.05; 4.20 4.80 29.44; 0.26 3.61 28.88; 4.21 2.42 28.32; 1.20 4.21 27.71; 2.18 1.22 27.15; 3.66 1.82 26.92; 1.22 0.03 26.62; 4.62 0.63 26.39; 3.63 3.01 25.83; 1.77 4.81 25.23; 2.70 3.61 24.67; 1.75 2.42 24.10; 3.63 4.20 23.49; 4.61 1.21 22.96; 1.21 1.81 22.72; 3.65 0.03 22.41; 2.17 0.62 22.19; 1.17 3.00 21.61; 4.20 4.82 21.02; 0.20 3.58 20.46; 4.07 2.39 20.00; 1.12 4.12 19.24; 2.06 1.17 18.73; 3.54 1.81 18.60; 1.12 5.34 18.15; 4.48 0.57 18.08; 3.60 2.98 17.50; 2.49 3.28 6.00; 4.10 3.29 8.36; 3.26 4.64 10.69; 2.45 3.32 13.09; 3.95 3.26 15.83; 2.49 0.59 6.00; 4.10 0.60 8.36; 3.24 1.95 10.68; 2.39 0.60 12.99; 3.93 0.55 15.26; 0.06 4.63 6.00; 1.67 4.63 8.36; 0.80 0.60 10.68; 0.01 4.62 13.07; 1.52 4.66 15.75; 0.06 1.94 6.00; 1.67 1.94 8.36; 0.82 3.29 10.69; 4.82 1.96 12.98; 1.47 1.97 15.24"}, "run_times": ["structure search with the learned potential PET-MAD and D3 (65 atoms): 262 s on 16 vCPUs (Intel Xeon).", "r²SCAN+rVV10 relaxation of the stack in our DFT code (65 atoms): 244 s on 16 vCPUs (AMD EPYC).", "r²SCAN+rVV10 gating of the stack with frozen ions in our DFT code (65 atoms): 165 s on 16 vCPUs (AMD EPYC).", "r²SCAN+rVV10 gating of the stack with relaxed ions in our DFT code (65 atoms): 752 s on 16 vCPUs (AMD EPYC).", "r²SCAN+rVV10 dielectric response of the bulk crystal in our DFT code (9 atoms): 28 s on 16 vCPUs (AMD EPYC)."]}